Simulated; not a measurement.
{"formula": "SrPdCd2", "space_group": "Cmcm", "property": "Bader charges", "method": {"name": "r²SCAN, with Bader's analysis of the density", "program": "our DFT code", "known_error": "In our tests on over 100 crystals, our DFT code's and VASP's mean charges of an element differed by 0.01 e in the median, and by about 0.3 e at most, in perchlorates, where our DFT code's match a calculation with all the electrons."}, "notes": ["A Bader charge is not an oxidation state: in a salt it's usually smaller, and in an alloy it also counts how the atoms share the space.", "Our own script averages the atoms' charges, and gives any maximum of the density on a bond between two like atoms of a non-metal or metalloid to those atoms.", "Electrons between the atoms, as in an electride, count as an atom's unless the density has a maximum there."], "caution": "The crystal's structure or ground state is in some doubt; see the notes after the results.", "values": {"mean_charges_e": {"Sr": 1.35, "Pd": -0.94, "Cd": -0.21}, "mean_basin_volumes_Å3": {"Sr": 19.9, "Pd": 24.5, "Cd": 26.0}}, "structure": {"cell": {"a": 4.451, "b": 10.663, "c": 8.113}, "sites": [["Sr", "4c", 0, 0.062, 0.25], ["Pd", "4c", 0, 0.7776, 0.25], ["Cd", "8f", 0, 0.3499, 0.0562]], "relaxed_in": "r²SCAN", "starting_structure": "a calculated one from the Materials Project"}, "ground_state": {"method": "r²SCAN", "program": "our DFT code", "energy_above_hull_meV_per_atom": 0, "magnetic_order": "none"}, "notes_on_the_results": {"notes": ["The remaining notes are on the crystal's structure and ground state.", "Learned potentials relaxed some other structures of this formula and put them higher, and DFT didn't calculate them, so one may still be lower."]}, "run_times": {"this_property": ["Our DFT code, r²SCAN single point with Bader charges (8 atoms, 480 k-points): 27 s on 4 vCPUs (AMD EPYC)."]}}